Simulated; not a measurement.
{"formula": "Ba2TmCu3O6", "space_group": "P4/mmm", "property": "band gap", "method": {"name": "HSE06, without phonons or spin–orbit coupling", "program": "our DFT code", "known_error": "In our tests on nine magnetic oxides of copper, HSE06's gap was always wider than the measured one, by 1.4 eV on average."}, "notes": ["Whether the gap is direct is judged in the zone of the magnetic cell, which is twice as large as the crystal's primitive cell and folds its bands.", "Real 4f levels can lie within the gap, and absorb light below it.", "The remaining notes are on the crystal's structure and ground state.", "Tm is calculated as trivalent, with its 4f electrons held in the core, so their moment and levels are left out. Its PAW file is pslibrary's, regenerated with an added f projector that was set by agreement with VASP.", "Tm's empty 4f level may really lie below the conduction band, and narrow the gap.", "r²SCAN can choose the wrong magnetic order, or give one to a crystal that really has none."], "values": {"band_gap_eV": 2.43, "gap_type": "indirect", "least_direct_gap_eV": 3.1, "sizes_of_the_largest_moments_within_atomic_spheres_μB": {"Cu": 0.67}}, "structure": {"cell": {"a": 3.826, "c": 11.885}, "sites": [["Ba", "2g", 0, 0, 0.3048], ["Tm", "1a", 0, 0, 0], ["Cu", "1d", 0.5, 0.5, 0.5], ["Cu", "2h", 0.5, 0.5, 0.1313], ["O", "2h", 0.5, 0.5, 0.3487], ["O", "4i", 0, 0.5, 0.1171]], "relaxed_in": "r²SCAN", "starting_structure": "a calculated one from the Open Quantum Materials Database"}, "ground_state": {"method": "r²SCAN", "program": "our DFT code", "energy_above_hull_meV_per_atom": 0, "band_gap_eV": 0.21, "magnetic_order_without_4f_moments": "antiferromagnetic"}, "run_times": {"this_property": ["Our DFT code, HSE06 single point with band energies (24 atoms, 18 k-points, bands at 4 k-points, spin-polarised): 4.3 min on 16 vCPUs (AMD EPYC)."]}}